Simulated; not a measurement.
{"formula": "Mg2SnO4", "space_group": "Pbam", "property": "electric field gradients and quadrupole couplings", "method": {"name": "r²SCAN", "program": "dft", "known_error": "In our tests on 74 crystals, 83 quadrupole couplings of various elements lay typically 10% from the measured ones, and within 25% four times in five, though small ones can be far off."}, "notes": ["The gradients are for atoms at rest. Vzz is the tensor's principal value of largest size. A coupling is the size of eQVzz/h, for the isotope's tabulated quadrupole moment Q (Stone, IAEA, INDC(NDS)-0833, 2021). A site's number counts its element's sites in the structure's order.", "Spin–orbit coupling is left out, which can move the gradients at and beside Sn. In our tests it moved some heavy elements' by next to nothing, and Bi's in Bi₂Se₃ by over half.", "The remaining notes are on the crystal's structure and ground state.", "The gap in r²SCAN is typically 20 to 30% too narrow, by our tests."], "caution": "Some of these results are doubtful; see the notes after them.", "structure": {"cell": {"a": 5.149, "b": 9.828, "c": 3.069}, "sites": [["Mg", "4g", 0.0191, 0.288, 0], ["Sn", "2b", 0, 0, 0.5], ["O", "4g", 0.2903, 0.5886, 0], ["O", "4h", 0.2196, 0.8243, 0.5]], "relaxed_in": "r²SCAN", "starting_structure": "a calculated one from the Materials Project"}, "values": {"sites": {"Mg": {"Vzz_1e21_V_per_m2": 1.31, "asymmetry": 0.94, "Vzz_axis": "at 73° to its shortest bond (to O)", "isotope": "25Mg", "quadrupole_coupling_size_MHz": 6.29, "highest_NQR_line_MHz": 1.68}, "Sn": {"Vzz_1e21_V_per_m2": 5.46, "asymmetry": 0.68}, "O1": {"Vzz_1e21_V_per_m2": -5.51, "asymmetry": 0.32, "isotope": "17O", "quadrupole_coupling_size_MHz": 3.41, "highest_NQR_line_MHz": 1.0}, "O2": {"Vzz_1e21_V_per_m2": 3.76, "asymmetry": 0.23, "isotope": "17O", "quadrupole_coupling_size_MHz": 2.33, "highest_NQR_line_MHz": 0.691}}}, "ground_state": {"method": "r²SCAN", "program": "dft", "energy_above_hull_meV_per_atom": 43, "magnetic_order": "none"}, "notes_on_the_results": {"notes": ["Where the asymmetry is near 1, Vzz's sign and axis say little.", "The remaining notes are on the crystal's structure and ground state.", "The crystal's relaxation moved far from the starting structure.", "The crystal lies 43 meV per atom above another structure of this formula, one from Alexandria in space group P4_122."]}, "run_times": {"this_property": ["r²SCAN single point with electric field gradients (14 atoms, 252 k-points): 11 s on 4 vCPUs (AMD EPYC)."]}}